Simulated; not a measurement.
{"formula": "BiIrS2", "space_group": "R-3m", "property": "orbital make-up of the electronic states", "method": {"name": "r²SCAN, with Löwdin's projections of the states", "program": "our DFT code", "known_error": "In our tests on 61 crystals, our DFT code and VASP agreed within 0.05 eV on a centre and 1 point on a share nine times in ten, but another choice of orbitals often changes a share by 10 to 60% of itself, and typically moves a centre by 0.1 eV, or by 0.3 for an early metal's d and 0.7 for a metal's p."}, "notes": ["Our DFT code projects the states on free atoms' orbitals, made orthogonal by Löwdin's method, and our own script averages over energy, so counts and shares are approximate.", "A shell's centre is the mean energy of the middle 80% of its filled states, over all its element's atoms, and its marks are the means around their 10% and 90% points. Its count includes its share of the bonds, so a formally empty shell has one too.", "Energies are from the Fermi level, and states are counted down to −12 eV, or −17 for Bi 6s, Bi 6p and S 3p. A shell may have gaps between its marks, so its centre is a mean and needn't be a level. Weight in a distant band can pull a mark far out, and the centre too.", "Densities of states are of both spins, and are converged to about 5%, except beside narrow peaks and in dips. Those at the Fermi level are averaged over about 0.1 eV, so beside a steep edge they take in its tail.", "The rest of the states lies in shells that aren't named, such as most elements' outer s, or in no orbital, as between the atoms. Most metals' empty p shells aren't projected on, so their neighbours' counts and shares take in part of that weight.", "These states are calculated without spin–orbit coupling, which would split Bi 6p and Ir 5d."], "structure": {"cell": {"a": 3.566, "c": 24.17}, "sites": [["Bi", "3a", 0, 0, 0], ["Ir", "3b", 0, 0, 0.5], ["S", "6c", 0, 0, 0.1181]], "relaxed_in": "r²SCAN", "starting_structure": "a calculated one from the Open Quantum Materials Database"}, "values": {"filled_shells": {"Bi 6s": {"electrons_per_atom": 1.9, "centre_eV": -10.88, "lower_mark_eV": -12.7, "upper_mark_eV": -6.5}, "Bi 6p": {"electrons_per_atom": 2.8, "centre_eV": -2.87, "lower_mark_eV": -8.0, "upper_mark_eV": -0.7}, "Ir 5d": {"electrons_per_atom": 7.6, "centre_eV": -3.01, "lower_mark_eV": -6.1, "upper_mark_eV": -0.8}, "S 3p": {"electrons_per_atom": 4.4, "centre_eV": -4.35, "lower_mark_eV": -6.7, "upper_mark_eV": -1.1}}, "states_at_the_fermi_level_per_eV_per_atom": 0.16, "mean_states_per_eV_per_atom_in_ranges_from_the_fermi_level": {"−1.5 to 0 eV": 0.7, "−0.3 to 0 eV": 0.27, "0 to 0.3 eV": 0.15, "0 to 1.5 eV": 0.22}, "shares_at_the_fermi_level_percent": {"Bi 6p": 64, "Ir 5d": 14, "S 3p": 14, "Bi 6s": 5, "the rest": 3}, "states_at_the_fermi_level_per_eV_per_atom_of_its_element": {"Bi 6s": 0.032, "Bi 6p": 0.42, "Ir 5d": 0.091, "S 3p": 0.044}}, "ground_state": {"method": "r²SCAN", "program": "our DFT code", "energy_above_hull_meV_per_atom": 39, "magnetic_order": "none"}, "notes_on_the_results": {"notes": ["Within 1.5 eV of the Fermi level the density of states, per eV and atom and averaged over about 0.1 eV, is highest (1.07) at −1.05 eV. It stays above half of that from −2.28 to −0.38 eV, which reaches beyond those 1.5 eV. Within 1.5 eV of the Fermi level it is lowest (0.14) at +0.25 eV.", "The remaining notes are on the crystal's structure and ground state.", "Spin–orbit coupling takes the ground state's density of states at the Fermi level from 0.16 to 0.20 per eV per atom."]}, "run_times": {"this_property": ["Our DFT code, r²SCAN single point with density of states (4 atoms, 12×12×12 k-mesh, 21×21×21 k-mesh for the density of states): 13 s on 16 vCPUs (AMD EPYC)."]}}